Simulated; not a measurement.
{"formula": "CaTi2TeO8", "space_group": "C2/m", "property": "elastic stiffness", "method": {"name": "r²SCAN, from the stresses under strains of about 1% with the atoms relaxed, at 0 K", "program": "dft", "known_error": "In our tests of r²SCAN on semiconductors and insulators without moments, the bulk modulus was typically 6% from the measured one (167 crystals), and the shear modulus 4%, mostly too high (57)."}, "notes": ["The constants are the independent ones, in Voigt's notation, with x along a and y in the plane of a and b.", "The first three moduli are a polycrystal's, as Hill's means of Reuss's and Voigt's bounds, and they give the sound speeds and the Debye temperature. The hydrostatic bulk modulus is a single crystal's, in the limit of zero pressure. The minimum conductivity is Cahill's estimate of what vibrations alone would carry in the same solid fully disordered, at high temperature, and isn't the crystal's.", "An elastically stable crystal can still have unstable vibrations.", "The values leave out spin–orbit coupling.", "The remaining notes are on the crystal's structure and ground state.", "The gap in r²SCAN is typically 20 to 30% too narrow, by our tests."], "caution": "Some of these results are doubtful; see the notes after them.", "values": {"bulk_modulus_GPa": 95.5, "shear_modulus_GPa": 64.2, "young_modulus_GPa": 157, "poisson_ratio": 0.23, "elastically_stable": true, "elastic_constants_GPa": {"C11": 115, "C12": 53.8, "C13": 5.0, "C22": 352, "C23": 149, "C33": 275, "C44": 114, "C55": 56.6, "C66": 51.4, "C15": 40.0, "C25": -33.3, "C35": 3.6, "C46": 3.4}, "density_g_per_cm3": 4.47, "hydrostatic_bulk_modulus_GPa": 62.4, "bulk_modulus_bounds_GPa": [62.4, 129], "shear_modulus_bounds_GPa": [48.6, 79.9], "universal_anisotropy_index": 4.3, "bulk_over_shear_modulus": 1.49, "young_moduli_along_x_y_z_GPa": [63.0, 182, 190], "linear_compressibilities_along_x_y_z_per_TPa": [13.6, -2.34, 4.81], "longitudinal_sound_speed_km_per_s": 6.37, "transverse_sound_speed_km_per_s": 3.79, "mean_sound_speed_km_per_s": 4.2, "debye_temperature_K": 544, "minimum_lattice_thermal_conductivity_W_per_m_K": 1.5}, "structure": {"cell": {"a": 7.093, "b": 6.32, "c": 6.528, "beta": 96.23}, "sites": [["Ca", "2a", 0, 0, 0], ["Ti", "4i", 0.4516, 0, 0.7687], ["Te", "2c", 0, 0, 0.5], ["O", "4i", 0.2705, 0, 0.5304], ["O", "4i", 0.3267, 0, 0.9899], ["O", "8j", 0.0052, 0.2092, 0.7156]], "relaxed_in": "r²SCAN", "starting_structure": "a calculated one from the Alexandria database"}, "ground_state": {"method": "r²SCAN", "program": "dft", "energy_above_hull_meV_per_atom": 92, "magnetic_order": "none"}, "notes_on_the_results": {"notes": ["The crystal is so anisotropic that its polycrystal's moduli are only a rough guide."]}, "run_times": {"this_property": ["r²SCAN relaxation in a fixed cell for the elastic constants, 9 runs (12 atoms, 128 k-points): from 6 s (1 step) to 22 s (5 steps) on 16 vCPUs, summing to 2.3 min."]}}